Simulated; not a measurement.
{"formula": "NaC10NF14", "space_group": "P-1", "property": "relaxed structure and formation energy", "method": {"name": "r²SCAN+rVV10", "program": "dft", "known_error": "On crystals of molecules or chains in our tests, it missed measured formation enthalpies by 0.07 eV per atom and volumes by 3% on average; but in 131 F-rich crystals, r²SCAN+rVV10, mostly without a U, made every volume smaller than the measured one, by 6% on average. Its competing phases and elements may have used any of our builds. Put on one zero, their energies agreed within 0.13 meV per atom in nine of ten, but about one magnetic run in fifty ended in another state."}, "notes": ["A learned potential took the relaxation's first steps, and DFT finished it. No distortion of lower symmetry was looked for, except any that an order of spins or orbitals brings, so the crystal may be unstable against one.", "The hull is built from a list of measured and predicted phases of these elements, in the same method. Most of those were relaxed by a learned potential and then loosely by DFT, which in a few left the potential's cell as it was.", "A label such as C1 counts that element's sites, in the structure's order.", "The formation energy is relative to bcc Na, graphite, N₂ molecules and F₂ molecules.", "Our list of phases has no other structure of this formula, so none was compared.", "The gap of a halide in r²SCAN+rVV10 is typically 25 to 35% too narrow, by our tests."], "structure": {"cell": {"a": 6.859, "b": 9.65, "c": 10.324, "alpha": 63.64, "beta": 75.2, "gamma": 74.42}, "sites": [["Na", "2i", 0.1825, 0.0966, 0.4971], ["C", "2i", 0.0633, 0.7782, 0.7739], ["C", "2i", 0.1313, 0.5584, 0.6896], ["C", "2i", 0.189, 0.7696, 0.3158], ["C", "2i", 0.2051, 0.7109, 0.663], ["C", "2i", 0.2757, 0.7655, 0.1807], ["C", "2i", 0.285, 0.8106, 0.3954], ["C", "2i", 0.4284, 0.6593, 0.7018], ["C", "2i", 0.4318, 0.1493, 0.8127], ["C", "2i", 0.4679, 0.805, 0.116], ["C", "2i", 0.4765, 0.852, 0.3228], ["N", "2i", 0.1842, 0.8332, 0.5222], ["F", "2i", -0.0011, 0.7349, 0.3719], ["F", "2i", 0.055, 0.6756, 0.9117], ["F", "2i", 0.0677, 0.4073, 0.3261], ["F", "2i", 0.1252, 0.9051, 0.7626], ["F", "2i", 0.1311, 0.1712, 0.2552], ["F", "2i", 0.1482, 0.4433, 0.8223], ["F", "2i", 0.1772, 0.7234, 0.1123], ["F", "2i", 0.2377, 0.5005, 0.5911], ["F", "2i", 0.2499, 0.106, 0.875], ["F", "2i", 0.4233, 0.0971, 0.6142], ["F", "2i", 0.4446, 0.5572, 0.8395], ["F", "2i", 0.4462, 0.2004, 0.0132], ["F", "2i", 0.4455, 0.4053, 0.3871], ["F", "2i", 0.503, 0.7857, 0.6802]], "relaxed_in": "r²SCAN+rVV10", "before_relaxation": {"source": "a measured one from the Crystallography Open Database", "space_group": "P-1", "cell": {"a": 6.942, "b": 9.874, "c": 10.427, "alpha": 64.1, "beta": 75.03, "gamma": 74.61}, "sites": [["Na", "2i", 0.1813, 0.0924, 0.4984], ["C", "2i", 0.0643, 0.7786, 0.7729], ["C", "2i", 0.1308, 0.5651, 0.6878], ["C", "2i", 0.1918, 0.7709, 0.3184], ["C", "2i", 0.2042, 0.7129, 0.663], ["C", "2i", 0.2784, 0.7662, 0.1848], ["C", "2i", 0.2845, 0.8116, 0.3975], ["C", "2i", 0.4244, 0.6635, 0.6992], ["C", "2i", 0.4351, 0.1497, 0.808], ["C", "2i", 0.4676, 0.8049, 0.1217], ["C", "2i", 0.4734, 0.8528, 0.3254], ["N", "2i", 0.1823, 0.8343, 0.5239], ["F", "2i", 0.0019, 0.7382, 0.3729], ["F", "2i", 0.0574, 0.6804, 0.9093], ["F", "2i", 0.0638, 0.4026, 0.3288], ["F", "2i", 0.1233, 0.9029, 0.7617], ["F", "2i", 0.1278, 0.1746, 0.2531], ["F", "2i", 0.1449, 0.4538, 0.8187], ["F", "2i", 0.1806, 0.7247, 0.1168], ["F", "2i", 0.238, 0.5071, 0.5912], ["F", "2i", 0.2543, 0.1064, 0.87], ["F", "2i", 0.428, 0.0957, 0.6122], ["F", "2i", 0.4405, 0.563, 0.8341], ["F", "2i", 0.4461, 0.1991, 0.0077], ["F", "2i", 0.4502, 0.3976, 0.3899], ["F", "2i", 0.4975, 0.7856, 0.681]]}}, "values": {"formation_energy_eV_per_atom": -1.23, "energy_above_hull_meV_per_atom": 273, "cohesive_energy_eV_per_atom": 4.9, "band_gap_eV": 3.95, "gap_is_direct": true, "least_direct_gap_eV": 3.95, "density_g_per_cm3": 2.41, "volume_Å3_per_atom": 11.2, "magnetic_order": "none", "dimensions_of_bonding": 1, "is_polar": false, "nearest_neighbours_Å": {"C–F": 1.32, "C–N": 1.4, "Na–F": 2.28}, "neighbours": {"Na": "7 F (6 at 2.28 to 2.73 and 1 at 3.12 Å) and 2 N at 2.43 and 2.46 Å [1 more F at 3.31 Å]", "C1, C2 and C7": "3 F at 1.32 to 1.35 Å and 1 C at 1.56 to 1.58 Å", "C3, C5, C8, C9 and C10": "1 F at 1.33 to 1.35 Å and 2 C at 1.38 to 1.40 Å", "C4": "1 N at 1.42 Å and 3 C (1 at 1.56, 1 at 1.57 and 1 at 1.58 Å)", "C6": "1 N at 1.40 Å and 2 C at 1.40 Å", "N": "2 C at 1.40 and 1.42 Å (121° apart) and 2 Na at 2.43 and 2.46 Å", "F1, F3, F4 and F14": "1 C at 1.35 Å and 1 Na at 2.46 to 2.73 Å", "F2, F6, F7, F8, F9, F11, F12 and F13": "1 C at 1.32 to 1.34 Å", "F5": "1 C at 1.35 Å and 1 Na at 2.37 Å", "F10": "1 C at 1.35 Å and 2 Na at 2.28 and 3.12 Å"}, "shortest_distances_of_other_pairs_Å": {"Na–C": 3.13, "Na–Na": 3.48}, "lowest_mixture_of_other_formulas": [{"formula": "CF4", "space_group": "C2/c", "share_of_atoms": 0.625, "formation_energy_eV_per_atom": -2.036, "structure_is_from": "the Materials Project"}, {"formula": "C", "share_of_atoms": 0.26}, {"formula": "NaF", "space_group": "Fm-3m", "share_of_atoms": 0.077, "formation_energy_eV_per_atom": -2.981, "structure_is_from": "the Materials Project"}, {"formula": "N2", "space_group": "P4_2/mnm", "share_of_atoms": 0.038, "formation_energy_eV_per_atom": -0.047, "structure_is_from": "the Materials Project"}], "energy_above_that_mixture_meV_per_atom": 273}, "measured": ["Measured at 100 K: a = 6.942 Å, b = 9.874 Å, c = 10.427 Å, α = 64.10°, β = 75.03° and γ = 74.61° (Kögel et al., Inorganic Chemistry, 2014; COD 4338001). The relaxed volume is 4.8% smaller. In the measured cell, the relaxed fractional coordinates put every atom within 0.10 Å of its measured place.", "Measured: volume 11.76 Å³/atom (100 K, diffraction)."], "notes_on_the_results": {"notes": ["Through its 2 N and 7 F, Na shares edges with 2 Na. That count leaves out C.", "The strongest bonds, judged by their lengths, form chains, and the shortest contact between those is F–F at 2.61 Å.", "The relaxed crystal is itself among the listed phases, and the Materials Project or the COD lists a sample in its space group.", "No moments survive from a start with parallel spins.", "The band gap is direct, at Γ. The valence bands are as high at the zone-boundary point k = (0, 0.5, 0), to within 0.01 eV. Here k is in the reciprocal axes of the conventional cell."]}, "run_times": {"relaxation_and_ground_state": ["The learned potential PET-MAD, first guess at the structure, which DFT may not use (52 atoms): 41 s on 4 vCPUs (AMD EPYC).", "r²SCAN+rVV10 single point (52 atoms, 24 k-points, spin-polarised): 20 s on 16 vCPUs (AMD EPYC).", "r²SCAN+rVV10 relaxation, 2 runs (52 atoms): 29 s (72 k-points, 2 steps) and 46 s (24 k-points, 11 steps) on 16 vCPUs (AMD EPYC).", "r²SCAN+rVV10 single point with band energies, 2 runs (52 atoms, 24 k-points): 16 s (bands at 15 k-points) and 35 s (bands at 77 k-points) on 16 vCPUs (AMD EPYC).", "Together these used 42 vCPU-minutes."]}}